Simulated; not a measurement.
{"formula": "NaSr2LaS4", "space_group": "P2/m", "property": "refractive index and optical absorption", "method": {"name": "r²SCAN+rVV10 by independent particles, moved to HSE06's gap, without excitons, local fields, phonons or spin–orbit coupling", "program": "dft", "known_error": "In our tests on 54 crystals with direct gaps over 1.2 eV, it missed the refractive index measured below the gap by 3% on average, while Abbe numbers were about a quarter too high, and absorption near the edge was often only half the measured."}, "notes": ["r²SCAN+rVV10 misplaces the f levels of La, so the transitions from or to them are unreliable.", "The onsets share the error of HSE06's gap. In our tests on 150 semiconductors to which it gave 1 to 4 eV, HSE06 missed the measured gap by 0.3 eV on average, and was up to about 1 eV too narrow in ionic ones.", "The remaining notes are on the crystal's structure and ground state.", "The gap in r²SCAN+rVV10 is typically 20 to 30% too narrow, by our tests."], "values": {"refractive_index_at_long_wavelengths": 2.17, "electronic_permittivity": 4.69, "refractive_index_at_589_nm": 2.27, "refractive_index_at_589_nm_by_polarisation": {"at 44° from a": 2.24, "along b": 2.26, "at 25° from c": 2.32}, "birefringence_at_long_wavelengths": 0.069, "birefringence_at_589_nm": 0.083, "abbe_number": null, "onset_of_direct_absorption_at_1_per_μm_eV": 3.42, "onset_above_band_gap_eV": 0.81, "onset_of_direct_absorption_at_10_per_μm_eV": 3.7, "direct_absorption_at_589_nm_per_μm": 0, "efficiency_of_an_ideal_solar_cell_0.5_μm_thick_by_direct_absorption_percent": 2.5}, "structure": {"cell": {"a": 7.194, "b": 4.23, "c": 7.245, "beta": 108.83}, "sites": [["Na", "1a", 0, 0, 0], ["Sr", "1f", 0, 0.5, 0.5], ["Sr", "1g", 0.5, 0, 0.5], ["La", "1e", 0.5, 0.5, 0], ["S", "2m", 0.2559, 0, 0.7595], ["S", "2n", 0.2577, 0.5, 0.2464]], "relaxed_in": "r²SCAN+rVV10", "starting_structure": "a calculated one from the Alexandria database"}, "ground_state": {"method": "r²SCAN+rVV10", "program": "dft", "energy_above_hull_meV_per_atom": 25, "magnetic_order": "none"}, "notes_on_the_results": {"notes": ["Every transition is moved up by 0.53 eV, which makes the least direct gap 2.61 eV, as in HSE06. That is also its band gap.", "The transition across r²SCAN+rVV10's least direct gap, at Γ, is weak: its Kane energy 2|p|²/m is 0.06 eV, as a mean over polarisations. That is summed over the 2 transitions within about 0.03 eV of the lowest. The first transition at that point whose mean Kane energy is 1 eV or more lies 0.90 eV higher.", "Direct absorption that is under 1 per μm, but can still matter in a thick piece, begins at the least direct gap of 2.61 eV.", "Some polarisation reaches 1 per μm at 3.36 eV, and at 3.64 eV all of them do, a spread of 0.27 eV. The first polarisation lies at 53° from a and the last at 35° from c, 89° apart.", "Up to 10 eV, the mean ε₂, smoothed by 0.1 eV, has a peak of 7.2 at 7.1 eV.", "The mean index rises by 0.0905 from 656 to 486 nm, for an Abbe number of 14.1, which doesn't count, since the crystal absorbs at or near those wavelengths.", "Sunlight (AM1.5G) offers 5.0 mA/cm² above the band gap of 2.61 eV, of which a film 500 nm thick on a mirror, with no reflection at its front, absorbs 1.2. With only the radiative loss of a perfect absorber with that gap, a film's efficiency would be 2.5%."]}, "run_times": {"this_property": ["HSE06 single point with band energies (8 atoms, 48 k-points, bands at 4 k-points): 10 s on 16 vCPUs (Intel Xeon).", "r²SCAN+rVV10 single point with independent-particle optics (8 atoms, 80 k-points, 93 bands, k·p interpolation between the k-points): 56 s on 4 vCPUs (Intel Xeon).", "r²SCAN+rVV10 single point with independent-particle optics (8 atoms, 80 k-points, 1 k-point for the optics, 37 empty bands): 23 s on 4 vCPUs (Intel Xeon).", "Together these used 7.9 vCPU-minutes."]}}